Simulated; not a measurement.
{"formula": "K2Na(CO3)(HCO3)·2H2O", "space_group": "Pnma", "property": "Bader charges", "method": {"name": "r²SCAN+rVV10, with Bader's analysis of the density", "program": "our DFT code", "known_error": "In our tests on over 100 crystals, our DFT code's and VASP's mean charges of an element differed by 0.01 e in the median, and by about 0.3 e at most, in perchlorates, where our DFT code's match a calculation with all the electrons."}, "notes": ["Sites are numbered by element in the order of the structure's list, and are given only where an element's atoms differ by 0.05 e or more.", "A Bader charge is not an oxidation state: in a salt it's usually smaller, and in an alloy it also counts how the atoms share the space.", "Our own script averages the atoms' charges, and gives any maximum of the density on a bond between two like atoms of a non-metal or metalloid to those atoms.", "The remaining notes are on the crystal's structure and ground state.", "The gap in r²SCAN+rVV10 is typically 20 to 30% too narrow, by our tests."], "structure": {"cell": {"a": 9.144, "b": 7.772, "c": 11.396}, "sites": [["K", "8d", 0.1984, 0.0115, 0.1174], ["Na", "4c", 0.4667, 0.25, 0.8376], ["H", "4c", 0.4983, 0.25, 0.5346], ["H", "8d", 0.0388, 0.622, 0.703], ["H", "8d", 0.0966, 0.113, 0.3804], ["C", "4c", 0.1668, 0.25, 0.8572], ["C", "4c", 0.3415, 0.25, 0.3748], ["O", "4c", 0.0202, 0.25, 0.8739], ["O", "4c", 0.2085, 0.25, 0.7517], ["O", "4c", 0.234, 0.25, 0.4476], ["O", "4c", 0.249, 0.25, 0.9458], ["O", "4c", 0.32, 0.25, 0.2633], ["O", "4c", 0.4751, 0.25, 0.4127], ["O", "8d", 0.0241, 0.0414, 0.34]], "relaxed_in": "r²SCAN+rVV10", "starting_structure": "a calculated one from the Materials Project"}, "values": {"mean_charges_e": {"K": 0.88, "Na": 0.9, "H": 0.62, "C": 2.34, "O": -1.31}, "charges_of_unlike_sites_e": {"O1": -1.28, "O2": -1.34, "O3": -1.32, "O4": -1.33, "O5": -1.32, "O6": -1.31, "O7": -1.28}, "mean_basin_volumes_Å3": {"K": 19.1, "Na": 8.6, "H": 1.6, "C": 3.7, "O": 17.4}}, "ground_state": {"method": "r²SCAN+rVV10", "program": "our DFT code", "energy_above_hull_meV_per_atom": 2, "magnetic_order": "none"}, "run_times": {"this_property": ["Our DFT code, r²SCAN+rVV10 single point with Bader charges (72 atoms, 54 k-points): 50 s on 16 vCPUs (AMD EPYC)."]}}